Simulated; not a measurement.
{"formula": "PdAu2F8", "space_group": "P2_1/c", "property": "surface energy and band edges", "of": {"face": "(0 1 0)", "termination": "F, with Au at 0.47 Å beneath it as cut"}, "method": {"name": "r²SCAN on a slab, with HSE06 for the band edges that are marked so", "program": "dft", "known_error": "Magnets with a gap are untested, and on ten faces of other crystals ionisation energies were on average 0.8 eV too low in r²SCAN and 0.4 eV off in HSE06, and up to 1.7 and 1.1 too low."}, "notes": ["The slab was started in the crystal's magnetic order, and no other was tried at the face.", "The band edges are the crystal's own, and leave out the face's states in the gap.", "The moments are sizes, for each element's outermost atoms, however deep those lie. Each is within a sphere whose radius is about 0.4 of its atom's shortest bond, so a change in that bond at the face changes the value by that alone.", "The cut breaks 13.8 Au–F (1.91 to 1.95 Å) bonds per nm², for the two new faces together.", "The slab's atoms weren't shaken in DFT, so any distortion that orders the orbitals at the face may have been missed. In our tests with a U on six faces whose ions have a choice of orbitals, shaking lowered two surface energies, by 12 and 23%.", "The slab is bare and stoichiometric. A learned potential (PET-OMat) chose its cut and starting positions, from which r²SCAN relaxed it, with its middle held. A reconstruction may have been missed.", "The values leave out spin–orbit coupling.", "The remaining notes are on the crystal's structure and ground state.", "r²SCAN can choose the wrong magnetic order, or give one to a crystal that really has none."], "caution": "Some of these results are doubtful; see the notes after them.", "structure": {"cell": {"a": 5.193, "b": 10.935, "c": 7.656, "beta": 133.37}, "sites": [["Pd", "2a", 0, 0, 0], ["Au", "4e", 0.2522, 0.186, 0.5172], ["F", "4e", 0.0662, 0.6027, 0.2943], ["F", "4e", 0.0681, 0.1553, 0.857], ["F", "4e", 0.4424, 0.0284, 0.6785], ["F", "4e", 0.455, 0.7293, 0.182]], "relaxed_in": "r²SCAN", "starting_structure": "a measured one from the Crystallography Open Database", "slab": {"atoms": 66, "thickness_A": 32.8, "surface_cell": {"a": 5.19, "b": 5.57, "gamma": 90.7}}}, "values": {"surface_energy_J_per_m2": 0.34, "ionisation_energy_eV": 8.95, "electron_affinity_eV": 7.22, "ionisation_energy_hse06_eV": 10.18, "electron_affinity_hse06_eV": 6.83, "gap_at_face_eV": 1.59, "filled_surface_states_above_valence_top_eV": 0.13, "tensile_surface_stress_averaged_over_directions_N_per_m": -0.1, "outer_atoms_move_out_from_slab_middle_A": {"F": 0.35}, "moment_within_spheres_of_topmost_atoms_μB": {"Pd": 1.39}, "their_moment_within_spheres_in_the_crystal_μB": {"Pd": 1.38}}, "ground_state": {"method": "r²SCAN", "program": "dft", "energy_above_hull_meV_per_atom": 0, "magnetic_order": "antiferromagnetic"}, "notes_on_the_results": {"notes": ["Relaxing forms new Au–F bonds of 1.89 Å in place of severed ones.", "It moves Au atoms by up to 1.2 Å, so the values are of a face that has rearranged, and may no longer end as it was cut.", "The remaining notes are on the crystal's structure and ground state.", "Without a U, the gap in r²SCAN of a compound with moments on an open d shell can be several times too narrow."]}, "run_times": {"this_property": ["The learned potential PET-OMat, first guess at the structure, which DFT may not use (22 atoms): 11 s on 4 vCPUs (Intel Xeon).", "The learned potential PET-OMat, screening and relaxations of candidate slabs, 4 runs: from 1.8 min (at most 196 atoms, 1 face) to 9.8 min (at most 96 atoms, 13 faces) on 16 vCPUs, summing to 16 min.", "r²SCAN relaxation in a fixed cell, 6 runs (spin-polarised, cell with vacuum): from 82 s (66 atoms, 6 k-points, 5 steps) to 3.8 min (110 atoms, 8 k-points, 5 steps) on 16 vCPUs (AMD EPYC), summing to 14 min.", "r²SCAN single point, 12 runs (spin-polarised): from 13 s (22 atoms, 48 k-points) to 4.4 min (110 atoms, 18 k-points, cell with vacuum) on 16 vCPUs (AMD EPYC), summing to 16 min.", "r²SCAN single point with band energies, 4 runs (spin-polarised): from 9 s (22 atoms, 24 k-points, bands at 1 k-point) to 5.8 min (110 atoms, 18 k-points, bands at 22 k-points, cell with vacuum) on 16 vCPUs (AMD EPYC), summing to 14 min.", "HSE06 single point with band energies (22 atoms, 24 k-points, bands at 7 k-points, spin-polarised): 95 s on 16 vCPUs (AMD EPYC).", "HSE06 single point, 3 runs (spin-polarised, cell with vacuum): from 3.2 min (44 atoms, 9 k-points) to 10 min (66 atoms, 6 k-points) on 16 vCPUs (AMD EPYC), summing to 22 min.", "Together these used 22 vCPU-hours.", "These runs were for 3 cuts of its faces together."]}}